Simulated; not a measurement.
{"material": "amorphous Si₅₂Al₃₅Y₁₃ oxynitride with 15% N", "nominal_atomic_percent": {"Al": 13.27, "N": 9.31, "O": 52.77, "Si": 19.72, "Y": 4.93}, "how_its_cells_were_made": "The learned potential PET-MAD-S 1.6 cooled 6 melts of about 102 atoms (starting temperature 3800 to 4300 K) at 83 to 94 K/ps, with its pressure corrected to DFT's, to 45% of their starting temperature, and then to 300 K in a few ps. VASP, in r²SCAN+rVV10 without spin, then relaxed each glass's atoms and volume at 0 K. Springs kept the hot anions from pairing. So fast a quench leaves more disorder than a real glass has, and the composition may really crystallise or unmix.", "cell": "Number 2 of 6. One cell's values scatter about the glass's.", "atoms_in_the_cell": {"Al": 13, "N": 10, "O": 54, "Si": 21, "Y": 5}, "structure": {"method": "A learned potential's quench, last relaxed in r²SCAN+rVV10 by our DFT code.", "cubic_cell_side_angstrom": 10.856, "positions_angstrom": {"Al": [[5.81, 2.18, 0.88], [8.78, 4.77, 4.26], [7.09, 3.66, 6.12], [5.74, 9.0, 9.37], [0.95, 9.6, 4.22], [0.37, 1.68, 3.32], [1.51, 10.41, 0.76], [7.1, 0.1, 2.62], [4.35, 7.3, 6.94], [7.52, 0.53, 5.36], [2.03, 4.61, 3.47], [0.24, 6.91, 3.35], [1.65, 5.73, 0.83]], "N": [[5.19, 3.28, 2.15], [5.2, 2.16, 8.52], [9.6, 6.78, 8.93], [2.54, 9.49, 7.45], [9.01, 0.68, 6.38], [2.56, 3.21, 9.71], [4.22, 7.87, 8.86], [7.5, 1.58, 1.31], [1.99, 9.85, 9.9], [4.59, 8.74, 5.69]], "O": [[0.9, 5.02, 8.6], [7.26, 3.89, 7.88], [10.68, 9.68, 5.55], [1.31, 7.78, 4.55], [3.01, 6.5, 0.13], [5.05, 8.66, 2.86], [1.15, 5.22, 4.88], [1.63, 3.99, 1.12], [5.81, 6.41, 6.86], [5.77, 10.38, 8.24], [4.32, 1.52, 0.09], [9.85, 2.09, 2.32], [9.67, 6.02, 3.59], [8.12, 7.73, 6.7], [7.75, 1.35, 3.79], [6.68, 10.1, 4.38], [3.7, 5.33, 8.72], [6.65, 7.44, 4.53], [7.34, 8.33, 9.18], [8.09, 2.08, 9.38], [2.43, 10.44, 4.92], [9.55, 9.36, 8.03], [9.05, 7.83, 0.7], [10.3, 3.01, 7.34], [1.73, 2.8, 3.39], [8.48, 5.27, 10.84], [5.56, 6.2, 10.58], [1.5, 7.45, 8.97], [8.38, 9.92, 2.05], [4.16, 0.53, 6.41], [2.61, 3.62, 7.0], [3.7, 4.72, 3.83], [10.66, 2.79, 10.35], [5.95, 3.82, 4.87], [0.45, 0.35, 7.75], [6.51, 1.54, 6.39], [8.73, 3.19, 5.31], [4.08, 2.12, 4.26], [3.08, 10.06, 1.62], [1.59, 1.38, 0.7], [5.38, 0.21, 2.13], [0.24, 6.8, 6.73], [2.85, 6.61, 6.48], [10.67, 8.54, 2.73], [0.94, 0.07, 2.93], [2.87, 1.08, 8.5], [7.83, 5.36, 5.64], [1.53, 6.06, 2.52], [0.11, 6.14, 0.19], [10.55, 10.09, 0.63], [0.17, 1.86, 5.07], [6.24, 3.46, 10.49], [5.31, 9.28, 0.2], [8.03, 3.97, 2.84]], "Si": [[2.63, 8.59, 8.92], [1.83, 10.71, 8.45], [2.44, 4.33, 8.41], [9.79, 2.17, 6.1], [1.48, 6.58, 5.69], [5.67, 8.74, 4.38], [10.13, 10.36, 6.88], [9.65, 9.07, 1.57], [4.16, 6.4, 9.87], [8.59, 8.06, 8.22], [5.42, 0.86, 7.42], [1.36, 2.86, 0.01], [3.77, 2.02, 9.49], [0.36, 6.58, 8.32], [7.07, 6.75, 5.95], [8.26, 2.39, 2.6], [4.66, 9.65, 1.6], [4.81, 3.54, 3.79], [9.48, 6.54, 10.68], [3.44, 9.91, 6.08], [6.68, 2.87, 9.03]], "Y": [[2.43, 2.04, 5.68], [9.32, 1.12, 0.09], [3.36, 1.5, 2.29], [9.47, 4.01, 8.94], [6.57, 5.05, 1.12]]}}, "density": {"method": "The volume that VASP's r²SCAN+rVV10 gave after the learned potential's quench.", "known_error": "It was 4% from the measured density (root mean square) in 45 oxide glasses and dense films.", "g_per_cm3": 3.1}, "thermal_conductivity": {"method": "Calculated by the harmonic theory of Allen and Feldman, in r²SCAN+rVV10 without spin, by our plane-wave PAW DFT code. That relaxed the cell's atoms again at its volume, to 0.003 eV/Å, and found its force constants by perturbation theory, at 500 eV and Γ. They were interpolated to 4×4×4 wavevectors, with the long-ranged forces of the Born charges. A mode's diffusivity sums its couplings to the others by the heat flux, and we gave that sum's delta function a Gaussian's standard deviation of 1.4 meV, which is four spacings of the lower half of the modes. The modes have Bose–Einstein statistics, and the structure is frozen at every temperature. Anharmonicity, the long free paths of sound waves, any electrons' heat and a film's interfaces are left out.", "known_error": "It usually reads low, and it failed its check on films. For about 55 bulk oxide glasses at room temperature, it gave a median 0.8 of the measured value, and 0.65 to 1.1 for eight in ten. About a quarter of those were measured as diffusivities, which we multiplied by our own heat capacities. For 19 oxide and nitride films the median was 0.8 too, but that range was 0.5 to 1.6, and it predicted the changes between one laboratory's films no better than assuming none. In–Zn and In–Ga–Zn oxides read 0.45 to 0.75, and no oxide of Hf or Zr could be checked. Other temperatures are nearly unchecked, and the cold values can be much lower still, as Si₃N₄'s was at 100 K.", "at_300_k_w_per_m_k": 1.02, "along_x_y_and_z_at_300_k_w_per_m_k": [1.0, 0.988, 1.07], "by_temperature_w_per_m_k": {"100 K": 0.458, "150 K": 0.67, "200 K": 0.825, "250 K": 0.937, "300 K": 1.02, "400 K": 1.13, "500 K": 1.2, "600 K": 1.24}}, "dielectric_response": {"method": "Perturbation theory in r²SCAN+rVV10 by our DFT code, on a shifted 2×2×2 mesh, with the ions' part from the harmonic modes at Γ. One soft mode can dominate that part in a cell.", "known_error": "These weren't themselves checked against measurements. In 356 oxide cells both constants were a median 2% above those of a method in VASP, whose static constant erred by about 25% against measured oxides. That one was 1.6 to 1.8 times too high for five of nine films with much La or Zr, and only 0.4 to 0.6 of the four highest measured constants, those of Nb₂O₅, SrTa₂O₆, LaLuO₃ and a bismuth borate.", "electronic_dielectric_constant": 2.87, "static_dielectric_constant": 7.87, "mean_born_charges_e": {"Al": 2.82, "N": -2.15, "O": -1.85, "Si": 3.18, "Y": 3.6}}, "run_times": ["r²SCAN+rVV10 relaxation, perturbation theory with a field and Allen–Feldman sums in our DFT code (103 atoms): 467 s on 16 vCPUs (AMD EPYC)."]}